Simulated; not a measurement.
{"formula": "Sr2AsH", "space_group": "P2_1/c", "property": "spin–orbit splittings at the band edges", "method": {"name": "r²SCAN with spin–orbit coupling", "program": "dft", "known_error": "In our tests on 11 semiconductors with no atom heavier than tellurium, r²SCAN's split-off energies were typically 5% under the measured ones (in Carrier and Wei, arXiv:cond-mat/0403409), while its gaps are usually too narrow, and its spin splittings have had only one test against measurement (Sakano et al., arXiv:1205.3005)."}, "notes": ["The bands, and so the gap, were made self-consistent with spin–orbit coupling, with no atom moved.", "The crystal has an inversion, which with time reversal keeps every level twofold, so no band's spins are split.", "Coordinates of k are in the reciprocal axes of the conventional cell.", "The remaining notes are on the crystal's structure and ground state.", "The gap in r²SCAN+rVV10 is typically 20 to 30% too narrow, by our tests."], "values": {"r²SCAN_gap_without_the_coupling_eV": 1.83, "r²SCAN_gap_with_the_coupling_eV": 1.82, "valence_top_at": "zone-boundary point k = (0.5, 0, 0)", "conduction_bottom_at": "near k = (0, 0.25, 0)", "valence_spin_splitting_meV": 0, "valence_spin_splitting_coefficient_α_eV_Å": 0, "conduction_spin_splitting_meV": 0, "conduction_spin_splitting_coefficient_α_eV_Å": 0}, "structure": {"cell": {"a": 7.348, "b": 8.028, "c": 7.164, "beta": 103.19}, "sites": [["Sr", "4e", 0.0716, 0.1221, 0.263], ["Sr", "4e", 0.4145, 0.7401, 0.4844], ["As", "4e", 0.2988, 0.061, 0.69], ["H", "4e", 0.1379, 0.6545, 0.6307]], "relaxed_in": "r²SCAN+rVV10", "starting_structure": "a calculated one from the Alexandria database"}, "ground_state": {"method": "r²SCAN+rVV10", "program": "dft", "energy_above_hull_meV_per_atom": 16, "magnetic_order": "none"}, "notes_on_the_results": {"notes": ["Without the coupling, neither edge is a threefold level that lies clear of the other bands, so no split-off energy is given."]}, "run_times": {"this_property": ["r²SCAN single point (16 atoms, 24 k-points): 10 s on 4 vCPUs (AMD EPYC).", "r²SCAN single point (16 atoms, 90 k-points): 6 s on 16 vCPUs (AMD EPYC).", "r²SCAN single point with band energies, 2 runs (16 atoms, 24 k-points): 8 s (bands at 42 k-points) and 12 s (bands at 82 k-points) on 16 vCPUs (AMD EPYC).", "r²SCAN single point with band energies, 2 runs (16 atoms, 24 k-points): 9 s (bands at 11 k-points) and 12 s (bands at 22 k-points) on 4 vCPUs (AMD EPYC).", "r²SCAN+SOC single point with band energies (16 atoms, 24 k-points, with a search for the band edges over many further k-points): 20 s on 16 vCPUs (AMD EPYC).", "Together these used 14 vCPU-minutes."]}}